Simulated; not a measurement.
{"series": "The Σ51 (1 1 10)[1-10] symmetric tilt boundary in bcc crystals", "what_changes": "the crystal", "about": "These values are gathered from the members' own records, and the series may have further members that aren't given here. A pair of members is compared in the methods that have both. The methods disagree on it if two put it in opposite orders, each by more than any stated margin, and it's otherwise too close to tell if one is within that margin. Signs are counted likewise. A percentage is null where the mean size is within the margin. Agreement between methods doesn't show that they're right.", "quantities": [{"quantity": "the boundary's energy, in J/m²", "methods_and_checks": ["DFT at 0 K in the DFT code, on the lowest form that a search with potentials found, but for any that was set aside. r²SCAN relaxed it, and PBEsol and RPBE are single points, scaled to their own bulk volumes. The parted faces keep the boundary's repeat, with no larger reconstruction, and may keep part of the boundary. This sort missed its lab check, of clean boundaries in metals. The median of three of our higher-energy boundaries stood for a polycrystal. The energies were measured hot, and ours are at 0 K. Works of separation are unchecked."], "members": [{"member": "Mo", "r²SCAN": 1.812, "PBEsol": 1.772, "RPBE": 1.624}, {"member": "Nb", "r²SCAN": 0.807, "PBEsol": 0.896, "RPBE": 0.799}, {"member": "Ta", "r²SCAN": 1.097, "PBEsol": 1.131, "RPBE": 1.036}, {"member": "W", "r²SCAN": 2.299, "PBEsol": 2.195, "RPBE": 2.042}], "agreement": {"margin": 0.02, "all methods": {"on_each_member's_sign": {"agree": 4, "disagree": 0}, "on_each_pair's_order": {"agree": 6, "disagree": 0}}, "PBEsol against r²SCAN": {"on_each_member's_sign": {"agree": 4, "disagree": 0}, "on_each_pair's_order": {"agree": 6, "disagree": 0}, "mean_difference": -0.00525, "mean_absolute_difference_as_percent_of_the_mean_size": 4.4, "mean_absolute_difference_in_changes_between_members_as_percent_of_their_mean_size": 12.6}, "RPBE against r²SCAN": {"on_each_member's_sign": {"agree": 4, "disagree": 0}, "on_each_pair's_order": {"agree": 6, "disagree": 0}, "mean_difference": -0.129, "mean_absolute_difference_as_percent_of_the_mean_size": 8.5, "mean_absolute_difference_in_changes_between_members_as_percent_of_their_mean_size": 16.8}}}, {"quantity": "the work of separation, in J/m²", "methods_and_checks": ["DFT at 0 K in the DFT code, on the lowest form that a search with potentials found, but for any that was set aside. r²SCAN relaxed it, and PBEsol and RPBE are single points, scaled to their own bulk volumes. The parted faces keep the boundary's repeat, with no larger reconstruction, and may keep part of the boundary. This sort missed its lab check, of clean boundaries in metals. The median of three of our higher-energy boundaries stood for a polycrystal. The energies were measured hot, and ours are at 0 K. Works of separation are unchecked."], "members": [{"member": "Mo", "r²SCAN": 5.12, "PBEsol": 5.41, "RPBE": 4.42}, {"member": "Nb", "r²SCAN": 4.24, "PBEsol": 4.48, "RPBE": 3.64}, {"member": "Ta", "r²SCAN": 4.55, "PBEsol": 4.7, "RPBE": 3.89}, {"member": "W", "r²SCAN": 6.17, "PBEsol": 6.34, "RPBE": 5.38}], "agreement": {"margin": 0.04, "all methods": {"on_each_member's_sign": {"agree": 4, "disagree": 0}, "on_each_pair's_order": {"agree": 6, "disagree": 0}}, "PBEsol against r²SCAN": {"on_each_member's_sign": {"agree": 4, "disagree": 0}, "on_each_pair's_order": {"agree": 6, "disagree": 0}, "mean_difference": 0.213, "mean_absolute_difference_as_percent_of_the_mean_size": 4.2, "mean_absolute_difference_in_changes_between_members_as_percent_of_their_mean_size": 7.7}, "RPBE against r²SCAN": {"on_each_member's_sign": {"agree": 4, "disagree": 0}, "on_each_pair's_order": {"agree": 6, "disagree": 0}, "mean_difference": -0.688, "mean_absolute_difference_as_percent_of_the_mean_size": 13.7, "mean_absolute_difference_in_changes_between_members_as_percent_of_their_mean_size": 9.6}}}, {"quantity": "the excess volume, in Å³/Å²", "methods_and_checks": ["DFT at 0 K in the DFT code, on the lowest form that a search with potentials found, but for any that was set aside. r²SCAN relaxed it, and PBEsol and RPBE are single points, scaled to their own bulk volumes. The parted faces keep the boundary's repeat, with no larger reconstruction, and may keep part of the boundary. This sort missed its lab check, of clean boundaries in metals. The median of three of our higher-energy boundaries stood for a polycrystal. The energies were measured hot, and ours are at 0 K. Works of separation are unchecked."], "members": [{"member": "Mo", "r²SCAN": 0.17}, {"member": "Nb", "r²SCAN": 0.05}, {"member": "Ta", "r²SCAN": 0.06}, {"member": "W", "r²SCAN": 0.22}]}]}